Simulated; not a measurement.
{"series": "on amorphous Ta₂O₅ with 4.7 OH per nm²: AlCl₃ monomer loses one Cl after another, the first as it arrives from the gas", "what_changes": "the number of ligands already lost", "about": "These values are gathered from the members' own records, and the series may have further members that aren't given here. A pair of members is compared in the methods that have both. The methods disagree on it if two put it in opposite orders, each by more than any stated margin, and it's otherwise too close to tell if one is within that margin. Signs are counted likewise. A percentage is null where the mean size is within the margin. Agreement between methods doesn't show that they're right.", "quantities": [{"quantity": "the barrier from the lowest earlier minimum on the surface to the saddle, in eV", "methods_and_checks": ["Plane-wave PAW DFT on slabs in the DFT code, with no zero-point terms. A learned potential proposed the structures, r²SCAN+rVV10 converged them, and any other method is a single point on those. This sort of step missed our check against measurements. Against 4 measured apparent activation energies, of silanes with silica's OH and of water with Al–CH₃, with zero-point terms added, r²SCAN+rVV10 was off by 0.27 eV on average (31% of their mean size), and too low in 2. On the same structures the error was 0.26 eV (30%) in HSE06-D3(BJ), 0.28 eV (33%) in rev-vdW-DF2, 0.48 eV (56%) in RPBE. Of 5 differences over 0.3 eV between those cases, r²SCAN+rVV10 had the right sign in 3, and was off by 0.45 eV (55%) on average. One reference was measured in supercritical CO₂, and one is our slope through two measured rates. No barrier of a metal precursor, or on a nitride, was checked. As a rough test of energies, one molecule's ligand exchanges in r²SCAN+rVV10 released this share of a whole cycle's measured heat, which includes the film's condensation: 72% for Al₂O₃. RPBE has no dispersion term, so can put a state that dispersion binds, as it does a large adsorbed molecule, far too high. The methods' agreement is therefore also counted without it."], "members": [{"member": "0", "note": "Its own record lists a doubt. It lies at whichever site of one amorphous patch its own search chose, so a difference from another member can be that of their sites.", "r²SCAN+rVV10": 1.19, "HSE06-D3(BJ)": 1.16, "rev-vdW-DF2": 1.18, "RPBE": 1.13, "ωB97M-V": 1.18}, {"member": "1", "note": "It lies at whichever site of one amorphous patch its own search chose, so a difference from another member can be that of their sites.", "r²SCAN+rVV10": 1.11, "HSE06-D3(BJ)": 1.14, "rev-vdW-DF2": 1.0, "RPBE": 0.91, "ωB97M-V": 1.18}], "agreement": {"margin": 0.03, "all methods but RPBE": {"on_each_member's_sign": {"agree": 2, "disagree": 0}, "on_each_pair's_order": {"agree": 0, "disagree": 0, "too_close_to_tell": 1}}, "all methods": {"on_each_member's_sign": {"agree": 2, "disagree": 0}, "on_each_pair's_order": {"agree": 0, "disagree": 0, "too_close_to_tell": 1}}, "HSE06-D3(BJ) against r²SCAN+rVV10": {"on_each_member's_sign": {"agree": 2, "disagree": 0}, "on_each_pair's_order": {"agree": 0, "disagree": 0, "too_close_to_tell": 1}, "mean_difference": 0.0, "mean_absolute_difference_as_percent_of_the_mean_size": 2.6, "mean_absolute_difference_in_changes_between_members_as_percent_of_their_mean_size": 75.0}, "rev-vdW-DF2 against r²SCAN+rVV10": {"on_each_member's_sign": {"agree": 2, "disagree": 0}, "on_each_pair's_order": {"agree": 1, "disagree": 0}, "mean_difference": -0.06, "mean_absolute_difference_as_percent_of_the_mean_size": 5.2, "mean_absolute_difference_in_changes_between_members_as_percent_of_their_mean_size": 125.0}, "ωB97M-V against r²SCAN+rVV10": {"on_each_member's_sign": {"agree": 2, "disagree": 0}, "on_each_pair's_order": {"agree": 0, "disagree": 0, "too_close_to_tell": 1}, "mean_difference": 0.03, "mean_absolute_difference_as_percent_of_the_mean_size": 3.5, "mean_absolute_difference_in_changes_between_members_as_percent_of_their_mean_size": 100.0}, "RPBE against r²SCAN+rVV10": {"on_each_member's_sign": {"agree": 2, "disagree": 0}, "on_each_pair's_order": {"agree": 1, "disagree": 0}, "mean_difference": -0.13, "mean_absolute_difference_as_percent_of_the_mean_size": 11.3, "mean_absolute_difference_in_changes_between_members_as_percent_of_their_mean_size": 175.0}}}, {"quantity": "the largest rise on the whole way from the reactants to the products, any desorption included, in eV", "methods_and_checks": ["Plane-wave PAW DFT on slabs in the DFT code, with no zero-point terms. A learned potential proposed the structures, r²SCAN+rVV10 converged them, and any other method is a single point on those. This sort of step missed our check against measurements. Against 4 measured apparent activation energies, of silanes with silica's OH and of water with Al–CH₃, with zero-point terms added, r²SCAN+rVV10 was off by 0.27 eV on average (31% of their mean size), and too low in 2. On the same structures the error was 0.26 eV (30%) in HSE06-D3(BJ), 0.28 eV (33%) in rev-vdW-DF2, 0.48 eV (56%) in RPBE. Of 5 differences over 0.3 eV between those cases, r²SCAN+rVV10 had the right sign in 3, and was off by 0.45 eV (55%) on average. One reference was measured in supercritical CO₂, and one is our slope through two measured rates. No barrier of a metal precursor, or on a nitride, was checked. As a rough test of energies, one molecule's ligand exchanges in r²SCAN+rVV10 released this share of a whole cycle's measured heat, which includes the film's condensation: 72% for Al₂O₃. RPBE has no dispersion term, so can put a state that dispersion binds, as it does a large adsorbed molecule, far too high. The methods' agreement is therefore also counted without it."], "members": [{"member": "0", "note": "Its own record lists a doubt. It lies at whichever site of one amorphous patch its own search chose, so a difference from another member can be that of their sites.", "r²SCAN+rVV10": 1.19, "HSE06-D3(BJ)": 1.16, "rev-vdW-DF2": 1.18, "RPBE": 1.13, "ωB97M-V": 1.18}, {"member": "1", "note": "It lies at whichever site of one amorphous patch its own search chose, so a difference from another member can be that of their sites.", "r²SCAN+rVV10": 1.45, "HSE06-D3(BJ)": 1.47, "rev-vdW-DF2": 1.27, "RPBE": 0.92, "ωB97M-V": 1.43}], "agreement": {"margin": 0.03, "all methods but RPBE": {"on_each_member's_sign": {"agree": 2, "disagree": 0}, "on_each_pair's_order": {"agree": 1, "disagree": 0}}, "all methods": {"on_each_member's_sign": {"agree": 2, "disagree": 0}, "on_each_pair's_order": {"agree": 0, "disagree": 1}}, "HSE06-D3(BJ) against r²SCAN+rVV10": {"on_each_member's_sign": {"agree": 2, "disagree": 0}, "on_each_pair's_order": {"agree": 1, "disagree": 0}, "mean_difference": -0.005, "mean_absolute_difference_as_percent_of_the_mean_size": 1.9, "mean_absolute_difference_in_changes_between_members_as_percent_of_their_mean_size": 19.2}, "rev-vdW-DF2 against r²SCAN+rVV10": {"on_each_member's_sign": {"agree": 2, "disagree": 0}, "on_each_pair's_order": {"agree": 1, "disagree": 0}, "mean_difference": -0.095, "mean_absolute_difference_as_percent_of_the_mean_size": 7.2, "mean_absolute_difference_in_changes_between_members_as_percent_of_their_mean_size": 65.4}, "ωB97M-V against r²SCAN+rVV10": {"on_each_member's_sign": {"agree": 2, "disagree": 0}, "on_each_pair's_order": {"agree": 1, "disagree": 0}, "mean_difference": -0.015, "mean_absolute_difference_as_percent_of_the_mean_size": 1.1, "mean_absolute_difference_in_changes_between_members_as_percent_of_their_mean_size": 3.8}, "RPBE against r²SCAN+rVV10": {"on_each_member's_sign": {"agree": 2, "disagree": 0}, "on_each_pair's_order": {"agree": 0, "disagree": 1}, "mean_difference": -0.295, "mean_absolute_difference_as_percent_of_the_mean_size": 22.3, "mean_absolute_difference_in_changes_between_members_as_percent_of_their_mean_size": 180.8}}}, {"quantity": "the reaction energy, in eV", "methods_and_checks": ["Plane-wave PAW DFT on slabs in the DFT code, with no zero-point terms. A learned potential proposed the structures, r²SCAN+rVV10 converged them, and any other method is a single point on those. This sort of step missed our check against measurements. Against 4 measured apparent activation energies, of silanes with silica's OH and of water with Al–CH₃, with zero-point terms added, r²SCAN+rVV10 was off by 0.27 eV on average (31% of their mean size), and too low in 2. On the same structures the error was 0.26 eV (30%) in HSE06-D3(BJ), 0.28 eV (33%) in rev-vdW-DF2, 0.48 eV (56%) in RPBE. Of 5 differences over 0.3 eV between those cases, r²SCAN+rVV10 had the right sign in 3, and was off by 0.45 eV (55%) on average. One reference was measured in supercritical CO₂, and one is our slope through two measured rates. No barrier of a metal precursor, or on a nitride, was checked. As a rough test of energies, one molecule's ligand exchanges in r²SCAN+rVV10 released this share of a whole cycle's measured heat, which includes the film's condensation: 72% for Al₂O₃. RPBE has no dispersion term, so can put a state that dispersion binds, as it does a large adsorbed molecule, far too high. The methods' agreement is therefore also counted without it."], "members": [{"member": "0", "note": "Its own record lists a doubt. It lies at whichever site of one amorphous patch its own search chose, so a difference from another member can be that of their sites.", "r²SCAN+rVV10": -2.06, "HSE06-D3(BJ)": -2.15, "rev-vdW-DF2": -1.87, "RPBE": -1.3, "ωB97M-V": -2.06}, {"member": "1", "note": "It lies at whichever site of one amorphous patch its own search chose, so a difference from another member can be that of their sites.", "r²SCAN+rVV10": 1.45, "HSE06-D3(BJ)": 1.47, "rev-vdW-DF2": 1.27, "RPBE": 0.92, "ωB97M-V": 1.43}], "agreement": {"margin": 0.03, "all methods but RPBE": {"on_each_member's_sign": {"agree": 2, "disagree": 0}, "on_each_pair's_order": {"agree": 1, "disagree": 0}}, "all methods": {"on_each_member's_sign": {"agree": 2, "disagree": 0}, "on_each_pair's_order": {"agree": 1, "disagree": 0}}, "HSE06-D3(BJ) against r²SCAN+rVV10": {"on_each_member's_sign": {"agree": 2, "disagree": 0}, "on_each_pair's_order": {"agree": 1, "disagree": 0}, "mean_difference": -0.035, "mean_absolute_difference_as_percent_of_the_mean_size": 3.1, "mean_absolute_difference_in_changes_between_members_as_percent_of_their_mean_size": 3.1}, "rev-vdW-DF2 against r²SCAN+rVV10": {"on_each_member's_sign": {"agree": 2, "disagree": 0}, "on_each_pair's_order": {"agree": 1, "disagree": 0}, "mean_difference": 0.005, "mean_absolute_difference_as_percent_of_the_mean_size": 10.5, "mean_absolute_difference_in_changes_between_members_as_percent_of_their_mean_size": 10.5}, "ωB97M-V against r²SCAN+rVV10": {"on_each_member's_sign": {"agree": 2, "disagree": 0}, "on_each_pair's_order": {"agree": 1, "disagree": 0}, "mean_difference": -0.01, "mean_absolute_difference_as_percent_of_the_mean_size": 0.6, "mean_absolute_difference_in_changes_between_members_as_percent_of_their_mean_size": 0.6}, "RPBE against r²SCAN+rVV10": {"on_each_member's_sign": {"agree": 2, "disagree": 0}, "on_each_pair's_order": {"agree": 1, "disagree": 0}, "mean_difference": 0.115, "mean_absolute_difference_as_percent_of_the_mean_size": 36.8, "mean_absolute_difference_in_changes_between_members_as_percent_of_their_mean_size": 36.8}}}]}